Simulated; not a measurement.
{"formula": "Ge3N4", "space_group": "P31c", "property": "Seebeck coefficient against doping and temperature", "of": {"carriers": "electrons"}, "method": {"name": "Boltzmann equation at a constant relaxation time, on r²SCAN's bands with spin–orbit coupling", "program": "The DFT code and BoltzTraP2 26.3.1"}, "notes": ["BoltzTraP2 interpolated the bands from 82 k-points that symmetry leaves distinct, and misses further points near the edges by about 1 meV.", "Each mass is that of one parabolic band with as many electrons and the same conductivity or Seebeck coefficient.", "The values without an axis are for grains of all orientations side by side.", "While one sign of carrier conducts, the coefficient depends on how the relaxation time changes with energy, and not on its length. The second set of values has scattering in proportion to the density of states, which in doped crystals missed measurements by more, nearly always falling short, and sometimes had the wrong sign.", "The highest power factor is sought among the dopings of 10¹⁷ to 10²¹ per cm³ that give the coefficient the carriers' own sign, and leave the Fermi level within 0.5 eV of the gap.", "Doping only moves the Fermi level in the static crystal's bands, which is crude at 10²¹ per cm³. Phonon drag and polarons are left out, and whether the crystal can be so doped or so heated isn't calculated.", "The remaining notes are on the crystal's structure and ground state.", "The gap in r²SCAN is typically 20 to 30% too narrow, by our tests."], "caution": "Some of these results are doubtful; see the notes after them.", "values": {"net_doping_per_cm3": [1e+18, 1e+19, 1e+20, 1e+21], "seebeck_coefficient_microvolt_per_K": {"300 K": [-322, -142, -38, null], "600 K": [-412, -221, -75, null], "900 K": [-466, -272, -107, null]}, "seebeck_coefficient_with_scattering_by_density_of_states_microvolt_per_K": {"300 K": [-272, -104, -20, null], "600 K": [-361, -174, -41, null], "900 K": [-412, -220, -64, null]}, "seebeck_coefficient_by_axis_microvolt_per_K": {"a": {"300 K": [-322, -142, -38, null], "600 K": [-412, -221, -75, null], "900 K": [-466, -272, -107, null]}, "c": {"300 K": [-322, -143, -39, null], "600 K": [-412, -222, -75, null], "900 K": [-467, -273, -108, null]}}, "conductivity_over_relaxation_time_1e18_per_ohm_m_s": {"300 K": [0.1, 1.0, 9.0, null], "600 K": [0.1, 0.99, 8.8, null], "900 K": [0.096, 0.95, 8.6, null]}, "conductivity_over_relaxation_time_by_axis_1e18_per_ohm_m_s": {"a": {"300 K": [0.1, 1.0, 8.8, null], "600 K": [0.098, 0.97, 8.6, null], "900 K": [0.094, 0.93, 8.4, null]}, "c": {"300 K": [0.11, 1.1, 9.4, null], "600 K": [0.1, 1.0, 9.2, null], "900 K": [0.099, 0.98, 9.0, null]}}, "fermi_level_above_the_conduction_band_bottom_eV": {"300 K": [-0.03, 0.05, 0.27, null], "600 K": [-0.12, 0.02, 0.26, null], "900 K": [-0.23, -0.04, 0.25, null]}, "conductivity_mass_in_electron_masses": {"300 K": [0.27, 0.27, 0.31, null], "600 K": [0.28, 0.29, 0.32, null], "900 K": [0.29, 0.3, 0.33, null]}, "seebeck_mass_in_electron_masses": {"300 K": [0.26, 0.26, 0.28, null], "600 K": [0.27, 0.27, 0.28, null], "900 K": [0.27, 0.27, 0.28, null]}, "highest_power_factor_over_relaxation_time_1e10_W_per_m_K2_s": {"300 K": 2.1, "600 K": 5.7, "900 K": 10}, "doping_at_that_power_factor_per_cm3": {"300 K": 1e+19, "600 K": 3e+19, "900 K": 6e+19}, "seebeck_coefficient_at_that_power_factor_microvolt_per_K": {"300 K": -132, "600 K": -133, "900 K": -137}, "gap_of_these_bands_eV": 2.77}, "structure": {"cell": {"a": 8.215, "c": 5.94}, "sites": [["Ge", "6c", 0.0823, 0.5115, 0], ["Ge", "6c", 0.0859, 0.8326, 0.2963], ["N", "2a", 0, 0, 0.2972], ["N", "2b", "1/3", "2/3", 0.9391], ["N", "6c", 0.0032, 0.6835, 0.0428], ["N", "6c", 0.0447, 0.3884, 0.2722]], "relaxed_in": "r²SCAN", "starting_structure": "a calculated one from the Materials Project"}, "ground_state": {"method": "r²SCAN", "program": "dft", "energy_above_hull_meV_per_atom": 0, "magnetic_order": "none"}, "notes_on_the_results": {"notes": ["The bands have a gap of 2.77 eV, against a gap of 2.77 eV without spin–orbit coupling.", "Within 0.3 eV of their bottom, the conduction bands have minima at Γ (one valley).", "A null Seebeck coefficient at one doping is where the Fermi level would lie over 0.5 eV beyond the gap, which wasn't calculated."], "on_the_method": {"known_error": "In our only tests with gaps over 1 eV in r²SCAN, on three oxides and TiCoSb, whose gaps reach 2.2 eV, it fell short of all 14 measured coefficients, typically by a third."}}, "run_times": {"this_property": ["r²SCAN+SOC single point with band energies, 3 runs (28 atoms, 36 k-points): from 39 s (bands at 15 k-points) to 98 s (bands at 69 k-points) on 16 vCPUs (AMD EPYC), summing to 3.3 min.", "BoltzTraP2, band interpolation and Boltzmann transport (28 atoms, 20 bands, 82 irreducible k-points): 9 s on 4 vCPUs (Intel Xeon).", "BoltzTraP2, band interpolation and search for valleys (28 atoms, 20 bands, 82 irreducible k-points): 3 s on 4 vCPUs (Intel Xeon).", "Together these used 54 vCPU-minutes."]}}